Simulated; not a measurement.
{"formula": "Ca6Ge2NF", "space_group": "Fm-3m", "property": "spin–orbit splittings at the band edges", "method": {"name": "r²SCAN with spin–orbit coupling", "program": "dft", "known_error": "In our tests on 11 semiconductors with no atom heavier than tellurium, r²SCAN's split-off energies were typically 5% under the measured ones (in Carrier and Wei, arXiv:cond-mat/0403409), while its gaps are usually too narrow, and its spin splittings have had only one test against measurement (Sakano et al., arXiv:1205.3005)."}, "notes": ["The bands, and so the gap, were made self-consistent with spin–orbit coupling, with no atom moved.", "The crystal has an inversion, which with time reversal keeps every level twofold, so no band's spins are split."], "caution": "The crystal's structure or ground state is in some doubt; see the notes after the results.", "structure": {"cell": {"a": 9.545}, "sites": [["Ca", "24e", 0.2424, 0, 0], ["Ge", "8c", 0.25, 0.25, 0.25], ["N", "4a", 0, 0, 0], ["F", "4b", 0.5, 0.5, 0.5]], "relaxed_in": "r²SCAN", "starting_structure": "a calculated one from the Alexandria database"}, "values": {"r²SCAN_gap_without_the_coupling_eV": 0.44, "r²SCAN_gap_with_the_coupling_eV": 0.4, "valence_top_at": "Γ", "conduction_bottom_at": "Γ", "valence_split_off_energy_eV": 0.14, "valence_spin_splitting_meV": 0, "valence_spin_splitting_coefficient_α_eV_Å": 0, "conduction_spin_splitting_meV": 0, "conduction_spin_splitting_coefficient_α_eV_Å": 0}, "ground_state": {"method": "r²SCAN", "program": "dft", "energy_above_hull_meV_per_atom": 0, "magnetic_order": "none"}, "notes_on_the_results": {"notes": ["Without the coupling, the valence edge at Γ is a threefold level. With it, the edge there is fourfold, counting spins, and a twofold level lies 142 meV lower, which is the split-off energy.", "Without the coupling, the conduction edge isn't a threefold level that lies clear of the other bands, so it gets no split-off energy.", "The remaining notes are on the crystal's structure and ground state.", "In r²SCAN, a gap as narrow as this crystal's is often half the real one, or less."]}, "run_times": {"this_property": ["r²SCAN+SOC single point with band energies (10 atoms, 4×4×4 k-mesh, with a search for the band edges over many further k-points): 7 s on 16 vCPUs (AMD EPYC)."]}}